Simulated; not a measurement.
{"formula": "BaLu2CuO5", "space_group": "Pnma", "property": "magnetic ground state among collinear orders", "method": {"name": "r²SCAN+U (U = 3 eV on Cu)", "program": "dft", "known_error": "It can choose the wrong order, or give one to a crystal that really has none, and on three antiferromagnets of divalent Cu in our tests, r²SCAN with a U made the strongest coupling 1.3 to 1.9 times the measured one. Its competing phases and elements may have used any of our builds. Put on one zero, their energies agreed within 0.13 meV per atom in nine of ten, but about one magnetic run in fifty ended in another state."}, "notes": ["The moments are spins alone, and a site's is that within a sphere whose radius is about 0.4 of its atom's shortest bond.", "A label such as O2 counts that element's sites, in the structure's order.", "In our tests on ten oxides and oxychlorides of divalent Cu, the gap in r²SCAN with a U missed measured ones by 0.4 eV on average, and was from 1.0 too narrow to 0.4 too wide."], "caution": "Some of these results are doubtful; see the notes after them.", "structure": {"cell": {"a": 12, "b": 5.595, "c": 7.044}, "sites": [["Ba", "4c", 0.0959, 0.25, 0.0712], ["Lu", "4c", 0.2118, 0.25, 0.617], ["Lu", "4c", 0.4261, 0.25, 0.8979], ["Cu", "4c", 0.3399, 0.25, 0.2863], ["O", "4c", 0.3986, 0.25, 0.5862], ["O", "8d", 0.0677, 0.5043, 0.662], ["O", "8d", 0.2277, 0.0024, 0.3597]], "relaxed_in": "r²SCAN+U (U = 3 eV on Cu)", "starting_structure": "a measured one from the Crystallography Open Database"}, "values": {"magnetic_order": "antiferromagnetic", "kind_of_order_is_decided_in_this_method": true, "net_moment_μB_per_formula_unit": 0.0, "site_moments_μB": {"Cu": [0.65, -0.65], "O2": [0.08, -0.08], "O3": [0.08, -0.08]}, "list_of_orders": [{"order": "the ground state's order (spins opposed in half of the Cu–Cu pairs at 4.99 Å, all at 5.59 Å, half at 5.63 Å, none at 6.02 Å and all at 7.04 Å)", "energy_meV_per_magnetic_atom": -8.9}, {"order": "spins opposed in half of the Cu–Cu pairs at 4.99 Å, all at 5.59 Å, half at 5.63 Å, none at 6.02 Å and none at 7.04 Å", "energy_meV_per_magnetic_atom": -8.9}, {"order": "spins opposed in half of the Cu–Cu pairs at 4.99 Å, all at 5.59 Å, half at 5.63 Å, half at 6.02 Å and all at 7.04 Å", "energy_meV_per_magnetic_atom": -6.0}, {"order": "spins opposed in half of the Cu–Cu pairs at 4.99 Å, all at 5.59 Å, half at 5.63 Å, half at 6.02 Å and none at 7.04 Å", "energy_meV_per_magnetic_atom": -6.0}, {"order": "spins opposed in all of the Cu–Cu pairs at 4.99 Å, none at 5.59 Å, none at 5.63 Å, all at 6.02 Å and none at 7.04 Å", "energy_meV_per_magnetic_atom": -4.7}, {"order": "parallel spins", "energy_meV_per_magnetic_atom": 0}]}, "ground_state": {"method": "r²SCAN+U", "program": "dft", "energy_above_hull_meV_per_atom": 0}, "notes_on_the_results": {"notes": ["By their coarse meshes of k-points, the list's energies can be several meV off.", "Spins are opposed in half of the Cu–Cu pairs at 4.99 Å and in all at 5.59 Å. The spins form alternating (011) layers, 4.4 Å apart.", "This is the lowest state found from 14 collinear starts. The list's distances and energies, per Cu, are from rougher runs with fewer k-points, on the structure relaxed from parallel spins. With the full k-points, and relaxed only where that promised a gain, this state lies 8.9 meV per Cu below parallel spins. Relaxing this order promised next to no gain, so its structure is the one to which the parallel start relaxed. The list leaves out further states, from −5.9 up.", "The electrons with a U may settle in several states, and this is the lowest that a search found in this cell."]}}